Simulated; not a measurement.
{"formula": "C3H3AgN2O3S", "space_group": "P2_1/c", "property": "one free layer's structure and bands, and the energy to peel it off the crystal", "method": {"name": "r²SCAN+rVV10, with HSE06 for the gap that is marked so", "program": "dft", "known_error": "In our tests its exfoliation energies lay within the wide scatter of measurements for three crystals and 35% under the one measurement for a fourth, the gaps of 11 monolayers were on average a fifth narrower than tunnelling spectra give on a substrate (which itself narrows them), and the ionisation energies of three dichalcogenides were within 0.15 eV of the usual values on a substrate, so that with the narrow gaps their affinities came out 0.4 to 0.6 eV too large, while wide-gap BN's ionisation energy was 1.5 eV too small. Those tests were all without HSE06."}, "notes": ["Energies are for each Å² that the layer has in the crystal.", "The layers touch through hydrogen atoms and may be held by hydrogen bonds, which hold none of the crystals in our tests.", "Here k is in the reciprocal vectors of the layer's cell.", "The layer's values leave out spin–orbit coupling.", "The shortest contact between the crystal's layers is O–H.", "The layer was relaxed with about 14 Å of vacuum between its images, keeping its symmetry, and wasn't tested for distortions or unstable vibrations.", "The space group and the ground state are the bulk crystal's, as are the sizes of the errors in the later notes, though their warnings about the method hold for the layer too.", "The remaining notes are on the crystal's structure and ground state.", "r²SCAN+rVV10 puts Cu's and Ag's filled d levels too high, so such a compound's gap is typically 0.6 to 1.1 eV too narrow, and can close."], "caution": "Some of these results are doubtful; see the notes after them.", "values": {"exfoliation_energy_meV_per_Å2": null, "layer_band_gap_eV": null, "layer_spacing_in_the_crystal_Å": 3.18, "shortest_contact_between_layers_Å": 2.02}, "structure": {"free_layer": {"layer_group_in_its_standard_setting": "p-1", "cell": {"a": 5.176, "b": 15.95, "gamma": 76.63}, "columns": ["element", "x", "y", "height_Å"], "atoms": [["Ag", 0.0, 0.0, 0.0], ["Ag", 0.5, 0.5, 0.0], ["C", 0.811, 0.2563, -1.403], ["C", 0.992, 0.2669, -0.441], ["C", 0.9188, 0.8142, -0.137], ["C", 0.0812, 0.1858, 0.137], ["C", 0.008, 0.7331, 0.441], ["C", 0.189, 0.7437, 1.403], ["O", 0.0057, 0.6245, -1.434], ["O", 0.8894, 0.4281, -0.858], ["O", 0.3435, 0.3569, -0.274], ["O", 0.6565, 0.6431, 0.274], ["O", 0.1106, 0.5719, 0.858], ["O", 0.9943, 0.3755, 1.434], ["N", 0.8004, 0.173, -1.382], ["N", 0.9639, 0.1283, -0.436], ["N", 0.0361, 0.8717, 0.436], ["N", 0.1996, 0.827, 1.382], ["H", 0.686, 0.3031, -2.04], ["H", 0.6796, 0.1442, -1.906], ["H", 0.7802, 0.833, -0.948], ["H", 0.2198, 0.167, 0.948], ["H", 0.3204, 0.8558, 1.906], ["H", 0.314, 0.6969, 2.04], ["S", 0.9374, 0.6333, -0.037], ["S", 0.0626, 0.3667, 0.037]], "relaxed_in": "r²SCAN+rVV10"}, "bulk_crystal": {"cell": {"a": 7.039, "b": 5.471, "c": 14.291, "beta": 90.9}, "sites": [["Ag", "2a", 0, 0, 0], ["Ag", "2b", 0.5, 0, 0], ["C", "4e", 0.1558, 0.0496, 0.2086], ["C", "4e", 0.2527, 0.5907, 0.7759], ["C", "4e", 0.2854, 0.6854, 0.2337], ["O", "4e", 0.175, 0.5691, 0.9531], ["O", "4e", 0.3556, 0.2401, 0.8817], ["O", "4e", 0.5019, 0.6433, 0.9055], ["N", "4e", 0.1299, 0.5807, 0.6308], ["N", "4e", 0.2081, 0.6985, 0.1478], ["H", "4e", 0.1045, 0.2348, 0.2128], ["H", "4e", 0.2182, 0.5787, 0.0934], ["H", "4e", 0.3567, 0.5243, 0.2599], ["S", "4e", 0.3258, -0.005, 0.3886]], "relaxed_in": "r²SCAN+rVV10", "starting_structure": "a measured one from the Crystallography Open Database"}}, "ground_state": {"method": "r²SCAN+rVV10", "program": "dft", "energy_above_hull_meV_per_atom": 284, "magnetic_order": "none"}, "notes_on_the_results": {"notes": ["The state of the free layer is in doubt, since its cell was still changing at our limit on its steps. So the relaxed layer's figures are unreliable, and none is given as a value. Its structure is given as its runs left it.", "The layer changes its shape when it's freed, with atoms moving by up to 1.7 Å.", "In the search for a better stacking of the layers, at least one stacking formed or broke a bond as its atoms relaxed, and is counted as it was before that.", "The layer's gap comes out indirect, with its valence top at k = (0.5, 0.5) and its conduction bottom at Γ, but by under 0.1 eV, too little for the method to settle.", "In HSE06, by the DFT code, at the same positions and without spin–orbit coupling, the layer's gap is 2.94 eV, direct or nearly so. The crystal's gap in HSE06 is 4.94 eV."]}, "run_times": {"this_property": ["r²SCAN+rVV10 single point, 14 runs: from 12 s (26 atoms, 10 k-points, cell with vacuum) to 38 s (52 atoms, 50 k-points) on 16 vCPUs, summing to 5.2 min.", "r²SCAN+rVV10 relaxation in a fixed cell, 14 runs: from 21 s (26 atoms, 10 k-points, cell with vacuum, 9 steps) to 1.7 min (52 atoms, 50 k-points, 17 steps) on 16 vCPUs (AMD EPYC), summing to 9.1 min.", "r²SCAN+rVV10 single point with band energies, 2 runs (26 atoms, 10 k-points, cell with vacuum): 25 s (bands at 32 k-points) and 34 s (bands at 43 k-points) on 16 vCPUs (AMD EPYC).", "HSE06 single point with band energies (26 atoms, 4 k-points, bands at 1 k-point, cell with vacuum): 22 s on 32 vCPUs (AMD EPYC).", "HSE06 single point with band energies (52 atoms, 12 k-points, bands at 2 k-points): 29 s on 16 vCPUs (AMD EPYC).", "Together these used 4.4 vCPU-hours."]}}